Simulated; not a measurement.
{"formula": "Rb2KSbS4", "space_group": "I-42m", "property": "Bader charges", "method": {"name": "r²SCAN+rVV10, with Bader's analysis of the density", "program": "our DFT code", "known_error": "In our tests on over 100 crystals, our DFT code's and VASP's mean charges of an element differed by 0.01 e in the median, and by about 0.3 e at most, in perchlorates, where our DFT code's match a calculation with all the electrons."}, "notes": ["A Bader charge is not an oxidation state: in a salt it's usually smaller, and in an alloy it also counts how the atoms share the space.", "Our own script averages the atoms' charges, and gives any maximum of the density on a bond between two like atoms of a non-metal or metalloid to those atoms.", "The values leave out spin–orbit coupling.", "The remaining notes are on the crystal's structure and ground state.", "The gap in r²SCAN+rVV10 is typically 20 to 30% too narrow, by our tests."], "values": {"mean_charges_e": {"Rb": 0.82, "K": 0.82, "Sb": 1.62, "S": -1.02}, "mean_basin_volumes_Å3": {"Rb": 27.6, "K": 22.1, "Sb": 19.1, "S": 36.5}}, "structure": {"cell": {"a": 7.947, "c": 7.68}, "sites": [["Rb", "4c", 0, 0.5, 0], ["K", "2a", 0, 0, 0], ["Sb", "2b", 0, 0, 0.5], ["S", "8i", 0.1703, 0.1703, 0.3203]], "relaxed_in": "r²SCAN+rVV10", "starting_structure": "a calculated one from the Alexandria database"}, "ground_state": {"method": "r²SCAN+rVV10", "program": "our DFT code", "energy_above_hull_meV_per_atom": 17, "magnetic_order": "none"}, "run_times": {"this_property": ["Our DFT code, r²SCAN+rVV10 single point with Bader charges (8 atoms, 192 k-points): 31 s on 4 vCPUs (Intel Xeon)."]}}